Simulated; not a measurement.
{"formula": "TiRhAu2", "space_group": "P4/nmm", "property": "relaxed structure and formation energy", "method": {"name": "r²SCAN", "program": "our DFT code", "known_error": "On alloys and other crystals with few anions or none in our tests, it missed measured formation enthalpies by 0.05 eV per atom and volumes by 1.5% on average. Its competing phases and elements may have used any of our builds. Put on one zero, their energies agreed within 0.13 meV per atom in nine of ten, but about one magnetic run in fifty ended in another state."}, "notes": ["A learned potential took the relaxation's first steps, and DFT finished it. No distortion of lower symmetry was looked for, except any that an order of spins or orbitals brings, so the crystal may be unstable against one.", "The values with spin–orbit coupling rest on a further run, with no atom moved. All the others leave it out. In our tests on six compounds, our DFT code and VASP differed by 0.01 eV per atom on average in the coupling's effect on the formation energy.", "The hull is built from a list of measured and predicted phases of these elements, in the same method. Most of those were relaxed by a learned potential and then loosely by DFT, which in a few left the potential's cell as it was.", "In our tests the cohesive energies of 22 transition metals missed by 0.4 eV per atom on average, and a compound carries its elements' errors in proportion.", "The states at the Fermi level are averaged over about 0.1 eV.", "A label such as Au1 counts that element's sites, in the structure's order.", "The formation energy is relative to ω-Ti (lower in r²SCAN than its usual form), fcc Rh and fcc Au.", "Our list of phases has no other structure of this formula, so none was compared."], "values": {"formation_energy_eV_per_atom": -0.501, "energy_above_hull_meV_per_atom": 0, "cohesive_energy_eV_per_atom": 4.74, "band_gap_eV": 0.0, "states_at_fermi_level_per_eV_per_atom": 0.62, "unenhanced_sommerfeld_coefficient_mJ_per_K2_per_mol_of_atoms": 1.47, "density_g_per_cm3": 14.16, "volume_Å3_per_atom": 15.97, "magnetic_order": "none", "formation_energy_with_spin_orbit_eV_per_atom": -0.521, "band_gap_with_spin_orbit_eV": 0.0, "states_at_fermi_level_with_spin_orbit_per_eV_per_atom": 0.61, "dimensions_of_bonding": 3, "is_polar": false, "nearest_neighbours_Å": {"Ti–Rh": 2.62, "Rh–Au": 2.78, "Au–Au": 2.85}, "neighbours": {"Ti": "4 Rh at 2.62 Å and 8 Au (4 at 2.86 and 4 at 3.03 Å) [cuboctahedron]", "Rh": "4 Ti at 2.62 Å, 4 Au at 2.78 Å and 4 Rh at 2.85 Å [cuboctahedron]", "Au1": "8 Au (4 at 2.85 and 4 at 2.86 Å) and 4 Ti at 3.03 Å [cuboctahedron]", "Au2": "4 Rh at 2.78 Å, 4 Au at 2.86 Å and 4 Ti at 2.86 Å [cuboctahedron]"}, "lowest_mixture_of_other_formulas": [{"formula": "TiAu4", "space_group": "I4/m", "share_of_atoms": 0.5, "formation_energy_eV_per_atom": -0.305, "structure_is_from": "the Materials Project"}, {"formula": "Ti3Rh5", "space_group": "Pbam", "share_of_atoms": 0.4, "formation_energy_eV_per_atom": -0.838, "structure_is_from": "the Materials Project"}, {"formula": "Au", "share_of_atoms": 0.1}], "energy_above_that_mixture_meV_per_atom": -14}, "structure": {"origin_choice": 2, "cell": {"a": 4.027, "c": 7.879}, "sites": [["Ti", "2c", 0.25, 0.25, 0.2134], ["Rh", "2a", 0.75, 0.25, 0], ["Au", "2b", 0.75, 0.25, 0.5], ["Au", "2c", 0.25, 0.25, 0.7571]], "relaxed_in": "r²SCAN", "before_relaxation": {"source": "a calculated one from the Alexandria database", "space_group": "P4/nmm", "origin_choice": 2, "cell": {"a": 4.063, "c": 7.947}, "sites": [["Ti", "2c", 0.25, 0.25, 0.2131], ["Rh", "2a", 0.75, 0.25, 0], ["Au", "2b", 0.75, 0.25, 0.5], ["Au", "2c", 0.25, 0.25, 0.7569]]}}, "notes_on_the_results": {"notes": ["The relaxed crystal is itself among the listed phases, one from Alexandria.", "No lower state came from starting with parallel or opposed spins."]}, "run_times": {"relaxation_and_ground_state": ["The learned potential PET-MAD, first guess at the structure, which DFT may not use (8 atoms): 20 s on 4 vCPUs (AMD EPYC).", "Our DFT code, r²SCAN single point, 10 runs: from 7 s (8 atoms, 294 k-points, light settings) to 33 s (16 atoms, 144 k-points, spin-polarised, light settings) on 4 vCPUs (AMD EPYC), summing to 2.8 min.", "Our DFT code, r²SCAN single point, 2 runs (16 atoms, 144 k-points, spin-polarised, light settings): 12 to 16 s each on 16 vCPUs (AMD EPYC).", "Our DFT code, r²SCAN relaxation (8 atoms, 294 k-points, 5 steps): 20 s on 4 vCPUs (AMD EPYC).", "Our DFT code, r²SCAN single point with band energies (8 atoms, 384 k-points, bands at 160 k-points): 17 s on 4 vCPUs (AMD EPYC).", "Our DFT code, r²SCAN single point with density of states (8 atoms, 144 k-points, 1,152-point k-mesh for the density of states): 21 s on 4 vCPUs (AMD EPYC).", "Our DFT code, r²SCAN+SOC single point with density of states (8 atoms, 144 k-points, 1,152-point k-mesh for the density of states): 16 s on 16 vCPUs (AMD EPYC).", "Together these used 28 vCPU-minutes."]}}